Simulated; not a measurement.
{"formula": "MgSiP2", "space_group": "Pna2_1", "property": "lattice thermal conductivity", "of": {"temperature_K": 300}, "method": {"name": "the phonons' Boltzmann equation with three-phonon, four-phonon and isotope scattering, and wave-like tunnelling between branches, on forces from r²SCAN", "program": "The DFT code, phono3py 4.13 and FourPhonon 1.3, with our own scripts for the force constants", "known_error": "In our test of r²SCAN near 300 K on 44 crystals that are bonded in three dimensions, it lay typically 13% above single crystals' measured values and 50% above polycrystals', and one in ten was off by a factor of 2."}, "notes": ["The crystal is taken as perfectly ordered, and any mixing of its elements on one kind of site, as in a solid solution, would usually lower the conductivity, and greatly if their masses differ widely.", "The conductivity is a mean over directions, for the perfect lattice as it is at 0 K, whether or not that survives to this temperature.", "The force constants were fitted to the forces in 86 randomly displaced supercells, with Born charges found by perturbation theory with r²SCAN.", "The strongest bonds set the cubic forces' share, which says little of a loosely held atom.", "The carriers' medians are weighted by the heat that each mode carries, and that of the free path needn't be the product of the other two. These medians follow whichever modes still carry the heat, so more scattering can raise them.", "Branches are counted from the lowest at each wavevector.", "The phonons' mesh has 441 wavevectors, and a listed mode's share of the heat is that of all its equivalent wavevectors together. The modes nearest Γ also stand for the longer waves that the mesh misses, so their shares, and those of the lowest frequencies, depend on the mesh.", "Tunnelling between branches is in the conductivity, and is left out of the shares of the heat and of the medians.", "The grains' walls are taken to scatter every phonon. The values by axis within one grain have the bulk crystal's tunnelling.", "An element's sites are numbered in the order in which the structure lists them.", "Wavevectors q are in the reciprocal axes of the conventional cell.", "The remaining notes are on the crystal's structure and ground state.", "The gap in r²SCAN is typically 20 to 30% too narrow, by our tests."], "values": {"conductivity_W_per_m_K": 22, "conductivity_by_axis_W_per_m_K": {"a": 21, "b": 23, "c": 21}, "isotopically_pure_conductivity_W_per_m_K": 22, "conductivity_in_100_nm_grains_W_per_m_K": 8.9, "conductivity_by_axis_within_one_100_nm_grain_W_per_m_K": {"a": 8.5, "b": 9.6, "c": 8.7}, "frequency_below_which_heat_is_carried_in_100_nm_grains_cm-1": {"50%": 101, "90%": 236}, "percent_of_heat_by_the_lowest_three_branches_in_100_nm_grains": 48, "lattice_thermal_diffusivity_mm2_per_s": 13, "isochoric_heat_capacity_MJ_per_m3_K": 1.64, "heat_carriers": {"median_free_path_nm": 210, "median_speed_km_per_s": 3.7, "median_lifetime_ps": 47, "percent_of_heat_capacity_that_carries_half_the_heat": 0.75}, "frequency_below_which_heat_is_carried_cm-1": {"50%": 65, "90%": 171}, "percent_of_heat_by_frequency_cm-1": {"0 to 50": 32, "50 to 75": 27, "75 to 100": 17, "100 to 125": 7, "125 to 150": 4, "150 to 175": 3, "175 to 200": 3, "200 to 225": 2, "over 225": 5}, "percent_of_heat_by_branch": {"1": 26, "2": 27, "3": 22, "4": 4, "5": 1, "6": 1, "7 to 48": 19}, "modes_that_carry_the_most_heat": [{"branch": 3, "at": "q = (1/7, 1/7, 1/9)", "equivalent_wavevectors": 8, "frequency_cm-1": 82, "speed_km_per_s": 7.1, "lifetime_ps": 42, "percent_of_heat": 3.1}, {"branch": 3, "at": "q = (0, 1/7, 1/9)", "equivalent_wavevectors": 4, "frequency_cm-1": 63, "speed_km_per_s": 7.4, "lifetime_ps": 64, "percent_of_heat": 2.6}, {"branch": 3, "at": "q = (0, 0, 1/9)", "equivalent_wavevectors": 2, "frequency_cm-1": 48, "speed_km_per_s": 8.0, "lifetime_ps": 98, "percent_of_heat": 2.6}, {"branch": 3, "at": "q = (1/7, 0, 0)", "equivalent_wavevectors": 2, "frequency_cm-1": 53, "speed_km_per_s": 7.1, "lifetime_ps": 88, "percent_of_heat": 2.5}, {"branch": 2, "at": "q = (0, 1/7, 0)", "equivalent_wavevectors": 2, "frequency_cm-1": 26, "speed_km_per_s": 4.4, "lifetime_ps": 300, "percent_of_heat": 2.4}, {"branch": 2, "at": "q = (1/7, 1/7, 1/9)", "equivalent_wavevectors": 8, "frequency_cm-1": 47, "speed_km_per_s": 4.2, "lifetime_ps": 89, "percent_of_heat": 2.3}, {"branch": 3, "at": "q = (1/7, 0, 1/9)", "equivalent_wavevectors": 4, "frequency_cm-1": 65, "speed_km_per_s": 6.8, "lifetime_ps": 57, "percent_of_heat": 2.3}, {"branch": 3, "at": "q = (1/7, 1/7, 0)", "equivalent_wavevectors": 4, "frequency_cm-1": 72, "speed_km_per_s": 7.3, "lifetime_ps": 48, "percent_of_heat": 2.2}], "heat_capacity_weighted_anharmonic_linewidth_percent_of_frequency": 0.62, "cubic_forces_at_classical_thermal_displacements_percent_of_harmonic": 17, "four_phonon_percent_of_heat_carrying_phonons_scattering": 7, "tunnelling_percent_of_conductivity": 1}, "structure": {"cell": {"a": 6.574, "b": 8.04, "c": 6.349}, "sites": [["Mg", "4a", 0.0881, 0.1205, 0], ["Si", "4a", 0.0694, 0.626, 0.0038], ["P", "4a", 0.0524, 0.6072, 0.3593], ["P", "4a", 0.1029, 0.1458, 0.3997]], "relaxed_in": "r²SCAN", "starting_structure": "a calculated one from the Alexandria database"}, "ground_state": {"method": "r²SCAN", "program": "dft", "energy_above_hull_meV_per_atom": 0, "magnetic_order": "none"}, "notes_on_the_results": {"notes": ["The conductivity would be 7% higher without four-phonon scattering, and unchanged in the relaxation-time approximation.", "Our own correction for the longest sound waves, which phono3py's mesh samples poorly, gives 15% of the conductivity.", "By the fitted force constants, the lowest optical mode at Γ is 98 cm⁻¹, moving the atoms mostly along a, with 53% of its kinetic energy on P (37% on P1 and 16% on P2) and 38% on Mg; and the lowest mode of the waves that double the cell, at q = (0, 0, 1/2), is 76 cm⁻¹, moving the atoms mostly along a, with 55% of its kinetic energy on P (31% on P1 and 24% on P2), 27% on Mg and 18% on Si.", "A separate calculation of its harmonic spectrum, by frozen waves, found no imaginary mode at its own wavevectors."]}, "run_times": {"this_property": ["Drawing of randomly displaced supercells: 2 s on 4 vCPUs (AMD EPYC).", "r²SCAN single point, 90 runs: from 7 s (64 atoms, 4 k-points) to 28 s (80 atoms, 2×2×2 k-mesh) on 16 vCPUs (AMD EPYC), summing to 20 min.", "r²SCAN DFPT permittivity and Born charges with their ground state (16 atoms, 48 k-points, 180-point k-mesh for the density and further k-points of its own for the field's response): 44 s on 16 vCPUs (AMD EPYC).", "phono3py and FourPhonon, phonon Boltzmann transport with three-phonon scattering and randomly sampled four-phonon processes, after a fit of force constants to given forces (16 atoms, 441 three-phonon q-points): 2.9 min on 16 vCPUs (Intel Xeon).", "Together these used 6.3 vCPU-hours."]}}